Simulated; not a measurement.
{"formula": "MgNb2O6", "space_group": "P4_2/mnm", "property": "elastic stiffness", "method": {"name": "r²SCAN, from the stresses under small strains with the atoms relaxed, at 0 K", "program": "dft", "known_error": "In our tests of r²SCAN on semiconductors and insulators without moments, the bulk modulus was typically 6% from the measured one (167 crystals), and the shear modulus 4%, mostly too high (57)."}, "notes": ["The remaining notes are on the crystal's structure and ground state.", "The gap in r²SCAN is typically 20 to 30% too narrow, by our tests."], "caution": "Some of these results are doubtful; see the notes after them.", "values": {"bulk_modulus_GPa": null, "shear_modulus_GPa": null, "young_modulus_GPa": null, "poisson_ratio": null, "elastically_stable": null, "elastic_constants_GPa": null, "density_g_per_cm3": 4.95}, "measured": ["Measured on MgNb2O6 (magnocolumbite, Pbcn): density 4.99 g/cm³.", "Measured on MgNb2O6 (columbite, Pbcn): density 5.04 g/cm³."], "structure": {"cell": {"a": 4.728, "c": 9.184}, "sites": [["Mg", "2a", 0, 0, 0], ["Nb", "4e", 0, 0, 0.3322], ["O", "4f", 0.3107, 0.3107, 0], ["O", "8j", 0.298, 0.298, 0.3247]], "relaxed_in": "r²SCAN", "starting_structure": "a guess, made by putting other elements into another crystal's structure, and relaxing or resizing it with learned potentials"}, "ground_state": {"method": "r²SCAN", "program": "dft", "energy_above_hull_meV_per_atom": 36, "magnetic_order": "none"}, "notes_on_the_results": {"notes": ["A strain of about 1% moves atoms by up to 0.23 Å, and that cell ends about 8 meV per atom below the relaxed crystal. So the crystal is unstable, or only a small barrier keeps it from a lower structure, and there are no reliable elastic constants. Atoms of the site Nb move furthest, one of them roughly along b, under the strain ε₂ = +1%, ε₅ = −1.5% (x along a and y in the plane of a and b).", "A linear fit to the stresses all the same gives, in GPa, C₁₁ = 214, C₁₂ = 130, C₁₃ = 121, C₃₃ = 396, C₄₄ = 61.7, C₆₆ = 186 (atoms relaxed under strains of about 1%, x along a and y in the plane of a and b). Hill's mean of those gives a bulk modulus of 169 GPa and a shear modulus of 80.9 GPa. These numbers may be far off, and don't count as results.", "That fit includes the lower structure's stress, so its numbers aren't this crystal's.", "The remaining notes are on the crystal's structure and ground state.", "The crystal lies 36 meV per atom above another structure of this formula, a measured one (COD 9012222) in space group Pbcn."]}, "run_times": {"this_property": ["r²SCAN relaxation in a fixed cell for the elastic constants, 4 runs (18 atoms, 100 k-points): from 12 s (5 steps) to 21 s (9 steps) on 16 vCPUs (AMD EPYC), summing to 64 s."]}}